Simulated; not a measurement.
{"formula": "Mn3Co20B6", "space_group": "Fm-3m", "property": "Bader charges", "method": {"name": "r²SCAN, with Bader's analysis of the density", "program": "our DFT code", "known_error": "In our tests on over 100 crystals, our DFT code's and VASP's mean charges of an element differed by 0.01 e in the median, and by about 0.3 e at most, in perchlorates, where our DFT code's match a calculation with all the electrons."}, "notes": ["A Bader charge is not an oxidation state: in a salt it's usually smaller, and in an alloy it also counts how the atoms share the space.", "Our own script averages the atoms' charges, and gives any maximum of the density on a bond between two like atoms of a non-metal or metalloid to those atoms.", "Electrons between the atoms, as in an electride, count as an atom's unless the density has a maximum there.", "The remaining notes are on the crystal's structure and ground state.", "r²SCAN puts the magnetic metals Cr, Fe and Co too low in energy beside many of their compounds, so one that has been made can seem unstable, most of all where that element is among its competing phases.", "r²SCAN can give a metal moments that are too large, or that the real one lacks, and can choose the wrong order."], "structure": {"cell": {"a": 10.435}, "sites": [["Mn", "4a", 0, 0, 0], ["Mn", "8c", 0.25, 0.25, 0.25], ["Co", "32f", 0.3833, 0.3833, 0.3833], ["Co", "48h", 0, 0.173, 0.173], ["B", "24e", 0.2702, 0, 0]], "relaxed_in": "r²SCAN", "starting_structure": "a calculated one from the Materials Project"}, "values": {"mean_charges_e": {"Mn": 0.71, "Co": 0.05, "B": -0.53}, "mean_basin_volumes_Å3": {"Mn": 10.3, "Co": 10.4, "B": 7.5}}, "ground_state": {"method": "r²SCAN", "program": "our DFT code", "energy_above_hull_meV_per_atom": 44, "magnetic_order": "ferromagnetic"}, "run_times": {"this_property": ["Our DFT code, r²SCAN single point with Bader charges (29 atoms, 7×7×7 k-mesh, spin-polarised): 58 s on 16 vCPUs (AMD EPYC)."]}}